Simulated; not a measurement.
{"material": "amorphous Nb₀.₈Hf₀.₂O₁.₇₅N₀.₄₄ on GaN", "family": "amorphous insulators on GaN and silicon carbide", "design": {"channel": "GaN", "host": "Nb", "guest": "Hf", "share": 0.2, "nitrogen": 0.2}, "what": "one periodic stack of amorphous Nb₀.₈Hf₀.₂O₁.₇₅N₀.₄₄ and GaN(0001), with two interfaces", "formula": "Ga120Hf7Nb27H18N137O65", "method": "Quenched from the melt with the learned potential PET-MAD, and partly relaxed in r²SCAN with the channel's inner planes held. The barriers use this stack's line-up, HSE06 edges for the channel, and dielectric-dependent PBE0 edges for the vibrating glass. The channel is two mirrored halves, whose backs are capped with hydrogen and face each other across a gap.", "check_against_measurements": {"summary": "Barriers for holes were compared with 18 photoemission values from three groups, mostly of simple oxides on GaN. A change of insulator within one group's values was 0.63 eV off, against 1.03 eV for predicting no change, but among the metal oxides alone it was hardly better than predicting no change. Barriers for electrons failed the same check (1.6 eV off, no better than no change), and oxynitrides, the interface's own dipole and the other properties are unchecked.", "properties": {"barrier for holes": {"bar": "missed, with an error in a change of 0.63 eV, where 0.5 was allowed and predicting no change gives 1.03", "least_change_taken_as_resolved": "0.65 eV"}}, "failed": {"barrier for electrons": "an error in a change of 1.63 eV, against a bar of 0.50 and 1.60 for predicting no change"}}, "known_limit": "Against 12 measured cases on GaN and SiC, ten of this method's conduction edges were within about 0.8 eV, as often high as low. MgO's was about 3 eV too low, and that of an oxide of Al and Ti 1.5 eV too high. So a change in the barrier for electrons between insulators was no better than predicting none.", "caveats": ["By our own rule, a cell is partly crystallised if its cations' strongest Bragg peak is over half a perfect crystal's. Glassy ones have 0.15 to 0.4 of it, and some lie between.", "The hybrid's gaps of these glasses can miss those of real films by about 2 eV either way. Silica's is 9.9 eV against a measured 8.9 (Afanas'ev and Stesmans, 2000), and MgO's barriers on GaN are 2.3 eV for holes and 0.1 for electrons, against a measured 1.2 and 2.8 (Supardan and colleagues, 2019)."], "quench_ps": 13.8, "partly_crystallised": false, "strongest_bragg_peak_of_the_cations": 0.383, "barriers_ev": {"electrons": 0.522, "holes": 0.114}, "r2scan_gap_at_one_k_point_ev": 2.029, "largest_force_left_ev_angstrom": 0.067, "structure_from_learned_potential": {"lattice_angstrom": [[9.567, 5.524, 0.0], [-9.567, 5.524, 0.0], [0.0, 0.0, 46.644]], "sites_fractional": [["Ga", 0.992, 0.4937, 0.6026], ["Ga", 0.1667, 0.8404, 0.6026], ["Ga", 0.9921, 0.9895, 0.6019], ["Ga", 0.1649, 0.3349, 0.6052], ["Ga", 0.3303, 0.6642, 0.6006], ["Ga", 0.3357, 0.1696, 0.5986], ["Ga", 0.4981, 0.4985, 0.6024], ["Ga", 0.6662, 0.8304, 0.6005], ["Ga", 0.4977, 0.9993, 0.5996], ["Ga", 0.6669, 0.3353, 0.6013], ["Ga", 0.8417, 0.6655, 0.6011], ["Ga", 0.8319, 0.1642, 0.6009], ["N", 0.1621, 0.6667, 0.5896], ["N", 0.3333, 1.0, 0.5866], ["N", 0.1615, 0.165, 0.5903], ["N", 0.331, 0.4972, 0.5882], ["N", 0.4974, 0.8302, 0.5874], ["N", 0.5022, 0.3376, 0.5872], ["N", 0.669, 0.6638, 0.5895], ["N", 0.831, 0.998, 0.5873], ["N", 0.6658, 0.1672, 0.5878], ["N", 0.8322, 0.4961, 0.5863], ["N", 0.0027, 0.8328, 0.5861], ["N", 0.9995, 0.331, 0.5882], ["Ga", 0.1652, 0.6667, 0.5467], ["Ga", 0.3327, 0.999, 0.5452], ["Ga", 0.1648, 0.1667, 0.5468], ["Ga", 0.3326, 0.4989, 0.5462], ["Ga", 0.4995, 0.8326, 0.5455], ["Ga", 0.5013, 0.3348, 0.5455], ["Ga", 0.6672, 0.6658, 0.5464], ["Ga", 0.8334, 1.0, 0.5456], ["Ga", 0.6671, 0.1675, 0.5458], ["Ga", 0.8337, 0.4995, 0.5454], ["Ga", 0.0007, 0.8333, 0.5453], ["Ga", 0.0006, 0.3335, 0.5464], ["N", 0.0, 0.5, 0.5321], ["N", 0.1667, 0.8333, 0.5321], ["N", 0.0, 0.0, 0.5321], ["N", 0.1667, 0.3333, 0.5321], ["N", 0.3333, 0.6667, 0.5321], ["N", 0.3333, 0.1667, 0.5321], ["N", 0.5, 0.5, 0.5321], ["N", 0.6667, 0.8333, 0.5321], ["N", 0.5, 0.0, 0.5321], ["N", 0.6667, 0.3333, 0.5321], ["N", 0.8333, 0.6667, 0.5321], ["N", 0.8333, 0.1667, 0.5321], ["Ga", 0.0, 0.5, 0.4902], ["Ga", 0.1667, 0.8333, 0.4902], ["Ga", 0.0, 0.0, 0.4902], ["Ga", 0.1667, 0.3333, 0.4902], ["Ga", 0.3333, 0.6667, 0.4902], ["Ga", 0.3333, 0.1667, 0.4902], ["Ga", 0.5, 0.5, 0.4902], ["Ga", 0.6667, 0.8333, 0.4902], ["Ga", 0.5, 0.0, 0.4902], ["Ga", 0.6667, 0.3333, 0.4902], ["Ga", 0.8333, 0.6667, 0.4902], ["Ga", 0.8333, 0.1667, 0.4902], ["N", 0.1667, 0.6667, 0.4764], ["N", 0.3333, 1.0, 0.4764], ["N", 0.1667, 0.1667, 0.4764], ["N", 0.3333, 0.5, 0.4764], ["N", 0.5, 0.8333, 0.4764], ["N", 0.5, 0.3333, 0.4764], ["N", 0.6667, 0.6667, 0.4764], ["N", 0.8333, 1.0, 0.4764], ["N", 0.6667, 0.1667, 0.4764], ["N", 0.8333, 0.5, 0.4764], ["N", 0.0, 0.8333, 0.4764], ["N", 1.0, 0.3333, 0.4764], ["Ga", 0.1667, 0.6667, 0.4345], ["Ga", 0.3333, 1.0, 0.4345], ["Ga", 0.1667, 0.1667, 0.4345], ["Ga", 0.3333, 0.5, 0.4345], ["Ga", 0.5, 0.8333, 0.4345], ["Ga", 0.5, 0.3333, 0.4345], ["Ga", 0.6667, 0.6667, 0.4345], ["Ga", 0.8333, 1.0, 0.4345], ["Ga", 0.6667, 0.1667, 0.4345], ["Ga", 0.8333, 0.5, 0.4345], ["Ga", 0.0, 0.8333, 0.4345], ["Ga", 1.0, 0.3333, 0.4345], ["N", 0.0, 0.5, 0.4208], ["N", 0.1667, 0.8333, 0.4208], ["N", 0.0, 0.0, 0.4208], ["N", 0.1667, 0.3333, 0.4208], ["N", 0.3333, 0.6667, 0.4208], ["N", 0.3333, 0.1667, 0.4208], ["N", 0.5, 0.5, 0.4208], ["N", 0.6667, 0.8333, 0.4208], ["N", 0.5, 0.0, 0.4208], ["N", 0.6667, 0.3333, 0.4208], ["N", 0.8333, 0.6667, 0.4208], ["N", 0.8333, 0.1667, 0.4208], ["Ga", 0.0, 0.5, 0.3788], ["Ga", 0.1667, 0.8333, 0.3788], ["Ga", 0.0, 0.0, 0.3788], ["Ga", 0.1667, 0.3333, 0.3788], ["Ga", 0.3333, 0.6667, 0.3788], ["Ga", 0.3333, 0.1667, 0.3788], ["Ga", 0.5, 0.5, 0.3788], ["Ga", 0.6667, 0.8333, 0.3788], ["Ga", 0.5, 0.0, 0.3788], ["Ga", 0.6667, 0.3333, 0.3788], ["Ga", 0.8333, 0.6667, 0.3788], ["Ga", 0.8333, 0.1667, 0.3788], ["N", 0.1667, 0.6667, 0.3651], ["N", 0.3333, 1.0, 0.3651], ["N", 0.1667, 0.1667, 0.3651], ["N", 0.3333, 0.5, 0.3651], ["N", 0.5, 0.8333, 0.3651], ["N", 0.5, 0.3333, 0.3651], ["N", 0.6667, 0.6667, 0.3651], ["N", 0.8333, 1.0, 0.3651], ["N", 0.6667, 0.1667, 0.3651], ["N", 0.8333, 0.5, 0.3651], ["N", 0.0, 0.8333, 0.3651], ["N", 1.0, 0.3333, 0.3651], ["H", 0.3333, 1.0, 0.3432], ["H", 0.1667, 0.1667, 0.3432], ["H", 0.3333, 0.5, 0.3432], ["H", 0.5, 0.8333, 0.3432], ["H", 0.6667, 0.6667, 0.3432], ["H", 0.6667, 0.1667, 0.3432], ["H", 0.8333, 0.5, 0.3432], ["H", 0.0, 0.8333, 0.3432], ["H", 1.0, 0.3333, 0.3432], ["Ga", 0.999, 0.5049, 0.9996], ["Ga", 0.1673, 0.8382, 0.0007], ["Ga", 0.9972, 0.0051, 0.0004], ["Ga", 0.1645, 0.3364, 0.0013], ["Ga", 0.3326, 0.6683, 0.9987], ["Ga", 0.33, 0.168, 0.0018], ["Ga", 0.496, 0.5019, 0.0005], ["Ga", 0.666, 0.8382, 0.0012], ["Ga", 0.4988, 0.0016, 0.0007], ["Ga", 0.6657, 0.3362, 0.0007], ["Ga", 0.8322, 0.6716, 0.9999], ["Ga", 0.8314, 0.1725, 0.9988], ["N", 0.1657, 0.6701, 0.0134], ["N", 0.3326, 0.0026, 0.0145], ["N", 0.1637, 0.1691, 0.0146], ["N", 0.3308, 0.5023, 0.0138], ["N", 0.499, 0.8345, 0.014], ["N", 0.4985, 0.3358, 0.0132], ["N", 0.6646, 0.6685, 0.0133], ["N", 0.832, 0.0066, 0.0139], ["N", 0.6649, 0.1689, 0.0136], ["N", 0.8313, 0.505, 0.0136], ["N", 0.9994, 0.8382, 0.0133], ["N", 0.9979, 0.3384, 0.0137], ["Ga", 0.1667, 0.6668, 0.0553], ["Ga", 0.3333, 0.9999, 0.0561], ["Ga", 0.166, 0.1668, 0.0561], ["Ga", 0.3329, 0.5007, 0.0557], ["Ga", 0.4996, 0.8331, 0.0556], ["Ga", 0.5001, 0.3337, 0.0557], ["Ga", 0.6667, 0.6668, 0.0556], ["Ga", 0.8335, 0.0014, 0.0557], ["Ga", 0.6668, 0.1666, 0.0556], ["Ga", 0.8336, 0.5009, 0.0555], ["Ga", 0.0002, 0.8341, 0.0555], ["Ga", 0.9994, 0.334, 0.0555], ["N", 0.0, 0.5, 0.0694], ["N", 0.1667, 0.8333, 0.0694], ["N", 0.0, 0.0, 0.0694], ["N", 0.1667, 0.3333, 0.0694], ["N", 0.3333, 0.6667, 0.0694], ["N", 0.3333, 0.1667, 0.0694], ["N", 0.5, 0.5, 0.0694], ["N", 0.6667, 0.8333, 0.0694], ["N", 0.5, 0.0, 0.0694], ["N", 0.6667, 0.3333, 0.0694], ["N", 0.8333, 0.6667, 0.0694], ["N", 0.8333, 0.1667, 0.0694], ["Ga", 0.0, 0.5, 0.1114], ["Ga", 0.1667, 0.8333, 0.1114], ["Ga", 0.0, 0.0, 0.1114], ["Ga", 0.1667, 0.3333, 0.1114], ["Ga", 0.3333, 0.6667, 0.1114], ["Ga", 0.3333, 0.1667, 0.1114], ["Ga", 0.5, 0.5, 0.1114], ["Ga", 0.6667, 0.8333, 0.1114], ["Ga", 0.5, 0.0, 0.1114], ["Ga", 0.6667, 0.3333, 0.1114], ["Ga", 0.8333, 0.6667, 0.1114], ["Ga", 0.8333, 0.1667, 0.1114], ["N", 0.1667, 0.6667, 0.1251], ["N", 0.3333, 1.0, 0.1251], ["N", 0.1667, 0.1667, 0.1251], ["N", 0.3333, 0.5, 0.1251], ["N", 0.5, 0.8333, 0.1251], ["N", 0.5, 0.3333, 0.1251], ["N", 0.6667, 0.6667, 0.1251], ["N", 0.8333, 1.0, 0.1251], ["N", 0.6667, 0.1667, 0.1251], ["N", 0.8333, 0.5, 0.1251], ["N", 0.0, 0.8333, 0.1251], ["N", 1.0, 0.3333, 0.1251], ["Ga", 0.1667, 0.6667, 0.167], ["Ga", 0.3333, 1.0, 0.167], ["Ga", 0.1667, 0.1667, 0.167], ["Ga", 0.3333, 0.5, 0.167], ["Ga", 0.5, 0.8333, 0.167], ["Ga", 0.5, 0.3333, 0.167], ["Ga", 0.6667, 0.6667, 0.167], ["Ga", 0.8333, 1.0, 0.167], ["Ga", 0.6667, 0.1667, 0.167], ["Ga", 0.8333, 0.5, 0.167], ["Ga", 0.0, 0.8333, 0.167], ["Ga", 1.0, 0.3333, 0.167], ["N", 0.0, 0.5, 0.1808], ["N", 0.1667, 0.8333, 0.1808], ["N", 0.0, 0.0, 0.1808], ["N", 0.1667, 0.3333, 0.1808], ["N", 0.3333, 0.6667, 0.1808], ["N", 0.3333, 0.1667, 0.1808], ["N", 0.5, 0.5, 0.1808], ["N", 0.6667, 0.8333, 0.1808], ["N", 0.5, 0.0, 0.1808], ["N", 0.6667, 0.3333, 0.1808], ["N", 0.8333, 0.6667, 0.1808], ["N", 0.8333, 0.1667, 0.1808], ["Ga", 0.0, 0.5, 0.2227], ["Ga", 0.1667, 0.8333, 0.2227], ["Ga", 0.0, 0.0, 0.2227], ["Ga", 0.1667, 0.3333, 0.2227], ["Ga", 0.3333, 0.6667, 0.2227], ["Ga", 0.3333, 0.1667, 0.2227], ["Ga", 0.5, 0.5, 0.2227], ["Ga", 0.6667, 0.8333, 0.2227], ["Ga", 0.5, 0.0, 0.2227], ["Ga", 0.6667, 0.3333, 0.2227], ["Ga", 0.8333, 0.6667, 0.2227], ["Ga", 0.8333, 0.1667, 0.2227], ["N", 0.1667, 0.6667, 0.2364], ["N", 0.3333, 1.0, 0.2364], ["N", 0.1667, 0.1667, 0.2364], ["N", 0.3333, 0.5, 0.2364], ["N", 0.5, 0.8333, 0.2364], ["N", 0.5, 0.3333, 0.2364], ["N", 0.6667, 0.6667, 0.2364], ["N", 0.8333, 1.0, 0.2364], ["N", 0.6667, 0.1667, 0.2364], ["N", 0.8333, 0.5, 0.2364], ["N", 0.0, 0.8333, 0.2364], ["N", 1.0, 0.3333, 0.2364], ["H", 0.3333, 1.0, 0.2583], ["H", 0.1667, 0.1667, 0.2583], ["H", 0.3333, 0.5, 0.2583], ["H", 0.5, 0.8333, 0.2583], ["H", 0.6667, 0.6667, 0.2583], ["H", 0.6667, 0.1667, 0.2583], ["H", 0.8333, 0.5, 0.2583], ["H", 0.0, 0.8333, 0.2583], ["H", 1.0, 0.3333, 0.2583], ["O", 0.986, 0.1979, 0.7012], ["O", 0.9787, 0.516, 0.9603], ["Nb", 0.6548, 0.9875, 0.6581], ["Nb", 0.4914, 0.94, 0.8288], ["Nb", 0.7082, 0.2158, 0.7823], ["O", 0.1878, 0.4114, 0.8321], ["O", 0.6842, 0.3385, 0.961], ["O", 0.7613, 0.6319, 0.6784], ["O", 0.3764, 0.176, 0.6368], ["O", 0.0044, 0.3106, 0.9083], ["O", 0.5661, 0.3498, 0.8539], ["O", 0.7422, 0.3978, 0.8003], ["O", 0.5934, 0.9664, 0.6966], ["O", 0.2996, 0.147, 0.9627], ["O", 0.1342, 0.1437, 0.9143], ["Nb", 0.5087, 0.6881, 0.7874], ["O", 0.5157, 0.0014, 0.6397], ["N", 0.2374, 0.6856, 0.6978], ["Nb", 0.4905, 0.5071, 0.9219], ["O", 0.0726, 0.4946, 0.7946], ["O", 0.9334, 0.905, 0.6372], ["O", 0.4572, 0.0496, 0.8598], ["O", 0.8178, 0.6395, 0.8506], ["Nb", 0.1887, 0.0318, 0.9343], ["Nb", 0.0549, 0.0686, 0.7102], ["O", 0.901, 0.6499, 0.6373], ["O", 0.1116, 0.9085, 0.6998], ["N", 0.9948, 0.0894, 0.7968], ["N", 0.1619, 0.3642, 0.6468], ["Nb", 0.8037, 0.0006, 0.815], ["Hf", 0.1446, 0.6709, 0.6582], ["O", 0.3403, 0.5244, 0.768], ["O", 0.8622, 0.5026, 0.9126], ["Hf", 0.1566, 0.385, 0.8768], ["O", 0.145, 0.3128, 0.9617], ["N", 0.6926, 0.8618, 0.7907], ["Nb", 0.4984, 0.2689, 0.7212], ["N", 0.4086, 0.736, 0.813], ["Nb", 0.2828, 0.8858, 0.8812], ["O", 0.8496, 0.6686, 0.7965], ["Nb", 0.8063, 0.4809, 0.6692], ["N", 0.8505, 0.2015, 0.9579], ["Nb", 0.292, 0.3754, 0.7418], ["N", 0.5446, 0.0628, 0.7988], ["O", 0.1717, 0.8481, 0.9595], ["O", 0.5052, 0.7631, 0.7468], ["Nb", 0.9965, 0.9955, 0.8765], ["O", 0.4045, 0.1097, 0.6947], ["Nb", 0.2754, 0.0509, 0.6646], ["O", 0.3358, 0.8848, 0.7335], ["Nb", 0.9997, 0.1935, 0.9389], ["O", 0.4171, 0.8551, 0.9009], ["O", 0.4793, 0.4207, 0.7365], ["Nb", 0.9081, 0.2923, 0.7293], ["O", 0.4646, 0.4929, 0.6425], ["O", 0.4786, 0.5009, 0.9609], ["O", 0.66, 0.6788, 0.914], ["O", 0.9953, 0.6586, 0.6871], ["Hf", 0.1979, 0.6112, 0.8289], ["O", 0.9943, 0.8584, 0.917], ["O", 0.2404, 0.2677, 0.7825], ["O", 0.8824, 0.9131, 0.6918], ["Nb", 0.1178, 0.0621, 0.7753], ["Nb", 0.9766, 0.305, 0.663], ["O", 0.8604, 0.9859, 0.9078], ["Hf", 0.0806, 0.3084, 0.796], ["O", 0.2835, 0.82, 0.8437], ["N", 0.981, 0.472, 0.6443], ["O", 0.9864, 0.012, 0.9598], ["O", 0.0777, 0.3287, 0.7506], ["Nb", 0.3456, 0.5182, 0.6656], ["N", 0.3328, 0.686, 0.9588], ["Nb", 0.4422, 0.8015, 0.7144], ["O", 0.5609, 0.2231, 0.7518], ["Nb", 0.9646, 0.7885, 0.8291], ["O", 0.9815, 0.9695, 0.7455], ["O", 0.6502, 0.3743, 0.6983], ["N", 0.8865, 0.9126, 0.8436], ["O", 0.0455, 0.6638, 0.8215], ["O", 0.1567, 0.12, 0.6723], ["Hf", 0.5221, 0.2186, 0.8858], ["O", 0.8495, 0.7028, 0.9594], ["O", 0.1491, 0.554, 0.8692], ["O", 0.1002, 0.8971, 0.8637], ["Hf", 0.6714, 0.4984, 0.8254], ["O", 0.3338, 0.4689, 0.8996], ["Nb", 0.151, 0.7735, 0.7204], ["O", 0.5535, 0.5654, 0.8075], ["O", 0.6905, 0.3695, 0.6404], ["O", 0.0717, 0.1746, 0.8633], ["N", 0.8481, 0.2031, 0.8032], ["O", 0.5141, 0.3621, 0.9129], ["Nb", 0.3462, 0.8338, 0.9404], ["O", 0.1097, 0.9251, 0.8008], ["O", 0.3093, 0.6503, 0.6411], ["N", 0.1838, 0.8657, 0.6443], ["Nb", 0.8072, 0.8338, 0.9348], ["O", 0.8701, 0.4045, 0.7558], ["N", 0.8258, 0.1491, 0.6429], ["Nb", 0.805, 0.3356, 0.9349], ["O", 0.7526, 0.1442, 0.7449], ["O", 0.1644, 0.7512, 0.9101], ["Hf", 0.9892, 0.6696, 0.9342], ["O", 0.2796, 0.4236, 0.7023], ["O", 0.4694, 0.6837, 0.6878], ["Nb", 0.9285, 0.7993, 0.6696], ["O", 0.6471, 0.8379, 0.6402], ["N", 0.231, 0.1702, 0.7328], ["O", 0.6814, 0.2233, 0.9059], ["N", 0.0459, 0.6885, 0.7533], ["O", 0.6961, 0.849, 0.9617], ["N", 0.3232, 0.0521, 0.906], ["Nb", 0.9477, 0.5671, 0.7829], ["O", 0.4764, 0.9872, 0.9617], ["O", 0.6604, 0.9764, 0.8445], ["N", 0.887, 0.3675, 0.6936]]}, "structure_after_r2scan": {"lattice_angstrom": [[9.567, 5.524, 0.0], [-9.567, 5.524, 0.0], [0.0, 0.0, 46.644]], "sites_fractional": [["Ga", 0.993, 0.4919, 0.6029], ["Ga", 0.1682, 0.8384, 0.6027], ["Ga", 0.9938, 0.9877, 0.6022], ["Ga", 0.1668, 0.3339, 0.6053], ["Ga", 0.3325, 0.6628, 0.6007], ["Ga", 0.3367, 0.1676, 0.5988], ["Ga", 0.4996, 0.4974, 0.6023], ["Ga", 0.6674, 0.8299, 0.6005], ["Ga", 0.4994, 0.9985, 0.5999], ["Ga", 0.6682, 0.3341, 0.6019], ["Ga", 0.8419, 0.6639, 0.6011], ["Ga", 0.8334, 0.1627, 0.6012], ["N", 0.164, 0.665, 0.5895], ["N", 0.3345, 0.9985, 0.5867], ["N", 0.1631, 0.1636, 0.5902], ["N", 0.3328, 0.4962, 0.5881], ["N", 0.4988, 0.8296, 0.5874], ["N", 0.5035, 0.3361, 0.5874], ["N", 0.6698, 0.6631, 0.5893], ["N", 0.833, 0.9966, 0.5873], ["N", 0.6673, 0.1664, 0.588], ["N", 0.8332, 0.4949, 0.5865], ["N", 0.0036, 0.8308, 0.5862], ["N", 0.0008, 0.3297, 0.5883], ["Ga", 0.1654, 0.6665, 0.5468], ["Ga", 0.3329, 0.9988, 0.5453], ["Ga", 0.165, 0.1666, 0.547], ["Ga", 0.3327, 0.4988, 0.5463], ["Ga", 0.4996, 0.8327, 0.5457], ["Ga", 0.5016, 0.3346, 0.5457], ["Ga", 0.6673, 0.6658, 0.5465], ["Ga", 0.8338, 1.0, 0.5458], ["Ga", 0.6673, 0.1675, 0.546], ["Ga", 0.8337, 0.4993, 0.5456], ["Ga", 0.0008, 0.8331, 0.5454], ["Ga", 0.0007, 0.3333, 0.5465], ["N", 0.0, 0.5, 0.5321], ["N", 0.1667, 0.8333, 0.5321], ["N", 0.0, 0.0, 0.5321], ["N", 0.1667, 0.3333, 0.5321], ["N", 0.3333, 0.6667, 0.5321], ["N", 0.3333, 0.1667, 0.5321], ["N", 0.5, 0.5, 0.5321], ["N", 0.6667, 0.8333, 0.5321], ["N", 0.5, 0.0, 0.5321], ["N", 0.6667, 0.3333, 0.5321], ["N", 0.8333, 0.6667, 0.5321], ["N", 0.8333, 0.1667, 0.5321], ["Ga", 0.0, 0.5, 0.4902], ["Ga", 0.1667, 0.8333, 0.4902], ["Ga", 0.0, 0.0, 0.4902], ["Ga", 0.1667, 0.3333, 0.4902], ["Ga", 0.3333, 0.6667, 0.4902], ["Ga", 0.3333, 0.1667, 0.4902], ["Ga", 0.5, 0.5, 0.4902], ["Ga", 0.6667, 0.8333, 0.4902], ["Ga", 0.5, 0.0, 0.4902], ["Ga", 0.6667, 0.3333, 0.4902], ["Ga", 0.8333, 0.6667, 0.4902], ["Ga", 0.8333, 0.1667, 0.4902], ["N", 0.1667, 0.6667, 0.4764], ["N", 0.3333, 1.0, 0.4764], ["N", 0.1667, 0.1667, 0.4764], ["N", 0.3333, 0.5, 0.4764], ["N", 0.5, 0.8333, 0.4764], ["N", 0.5, 0.3333, 0.4764], ["N", 0.6667, 0.6667, 0.4764], ["N", 0.8333, 1.0, 0.4764], ["N", 0.6667, 0.1667, 0.4764], ["N", 0.8333, 0.5, 0.4764], ["N", 0.0, 0.8333, 0.4764], ["N", 1.0, 0.3333, 0.4764], ["Ga", 0.1667, 0.6667, 0.4345], ["Ga", 0.3333, 1.0, 0.4345], ["Ga", 0.1667, 0.1667, 0.4345], ["Ga", 0.3333, 0.5, 0.4345], ["Ga", 0.5, 0.8333, 0.4345], ["Ga", 0.5, 0.3333, 0.4345], ["Ga", 0.6667, 0.6667, 0.4345], ["Ga", 0.8333, 1.0, 0.4345], ["Ga", 0.6667, 0.1667, 0.4345], ["Ga", 0.8333, 0.5, 0.4345], ["Ga", 0.0, 0.8333, 0.4345], ["Ga", 1.0, 0.3333, 0.4345], ["N", 0.0, 0.5, 0.4208], ["N", 0.1667, 0.8333, 0.4208], ["N", 0.0, 0.0, 0.4208], ["N", 0.1667, 0.3333, 0.4208], ["N", 0.3333, 0.6667, 0.4208], ["N", 0.3333, 0.1667, 0.4208], ["N", 0.5, 0.5, 0.4208], ["N", 0.6667, 0.8333, 0.4208], ["N", 0.5, 0.0, 0.4208], ["N", 0.6667, 0.3333, 0.4208], ["N", 0.8333, 0.6667, 0.4208], ["N", 0.8333, 0.1667, 0.4208], ["Ga", 0.0, 0.5, 0.3788], ["Ga", 0.1667, 0.8333, 0.3788], ["Ga", 0.0, 0.0, 0.3788], ["Ga", 0.1667, 0.3333, 0.3788], ["Ga", 0.3333, 0.6667, 0.3788], ["Ga", 0.3333, 0.1667, 0.3788], ["Ga", 0.5, 0.5, 0.3788], ["Ga", 0.6667, 0.8333, 0.3788], ["Ga", 0.5, 0.0, 0.3788], ["Ga", 0.6667, 0.3333, 0.3788], ["Ga", 0.8333, 0.6667, 0.3788], ["Ga", 0.8333, 0.1667, 0.3788], ["N", 0.1667, 0.6667, 0.3651], ["N", 0.3333, 1.0, 0.3651], ["N", 0.1667, 0.1667, 0.3651], ["N", 0.3333, 0.5, 0.3651], ["N", 0.5, 0.8333, 0.3651], ["N", 0.5, 0.3333, 0.3651], ["N", 0.6667, 0.6667, 0.3651], ["N", 0.8333, 1.0, 0.3651], ["N", 0.6667, 0.1667, 0.3651], ["N", 0.8333, 0.5, 0.3651], ["N", 0.0, 0.8333, 0.3651], ["N", 1.0, 0.3333, 0.3651], ["H", 0.3333, 1.0, 0.3432], ["H", 0.1667, 0.1667, 0.3432], ["H", 0.3333, 0.5, 0.3432], ["H", 0.5, 0.8333, 0.3432], ["H", 0.6667, 0.6667, 0.3432], ["H", 0.6667, 0.1667, 0.3432], ["H", 0.8333, 0.5, 0.3432], ["H", 0.0, 0.8333, 0.3432], ["H", 1.0, 0.3333, 0.3432], ["Ga", 0.0008, 0.5043, 0.9997], ["Ga", 0.1692, 0.8376, 0.0006], ["Ga", 0.9987, 0.004, 0.0002], ["Ga", 0.1662, 0.3355, 0.0011], ["Ga", 0.3341, 0.668, 0.9982], ["Ga", 0.3312, 0.1669, 0.0014], ["Ga", 0.4978, 0.5013, 1.0], ["Ga", 0.6678, 0.8374, 0.001], ["Ga", 0.5, 0.0007, 0.0004], ["Ga", 0.6678, 0.3351, 0.0002], ["Ga", 0.8338, 0.6705, 0.9996], ["Ga", 0.8338, 0.1715, 0.9985], ["N", 0.1677, 0.6699, 0.0135], ["N", 0.3343, 0.0021, 0.0145], ["N", 0.1653, 0.1682, 0.0145], ["N", 0.3328, 0.5019, 0.0136], ["N", 0.5008, 0.8339, 0.0139], ["N", 0.5002, 0.3349, 0.013], ["N", 0.6664, 0.6677, 0.0132], ["N", 0.8338, 0.0056, 0.0139], ["N", 0.6669, 0.1681, 0.0134], ["N", 0.8327, 0.5041, 0.0136], ["N", 0.0009, 0.8372, 0.0133], ["N", 0.9999, 0.3379, 0.0137], ["Ga", 0.167, 0.6669, 0.0552], ["Ga", 0.3335, 0.9999, 0.0559], ["Ga", 0.1661, 0.1667, 0.0559], ["Ga", 0.3331, 0.5007, 0.0555], ["Ga", 0.4997, 0.8331, 0.0555], ["Ga", 0.5003, 0.3337, 0.0554], ["Ga", 0.6669, 0.6667, 0.0554], ["Ga", 0.8336, 0.0014, 0.0556], ["Ga", 0.667, 0.1665, 0.0553], ["Ga", 0.8336, 0.5009, 0.0554], ["Ga", 0.0003, 0.834, 0.0554], ["Ga", 0.9996, 0.3338, 0.0554], ["N", 0.0, 0.5, 0.0694], ["N", 0.1667, 0.8333, 0.0694], ["N", 0.0, 0.0, 0.0694], ["N", 0.1667, 0.3333, 0.0694], ["N", 0.3333, 0.6667, 0.0694], ["N", 0.3333, 0.1667, 0.0694], ["N", 0.5, 0.5, 0.0694], ["N", 0.6667, 0.8333, 0.0694], ["N", 0.5, 0.0, 0.0694], ["N", 0.6667, 0.3333, 0.0694], ["N", 0.8333, 0.6667, 0.0694], ["N", 0.8333, 0.1667, 0.0694], ["Ga", 0.0, 0.5, 0.1114], ["Ga", 0.1667, 0.8333, 0.1114], ["Ga", 0.0, 0.0, 0.1114], ["Ga", 0.1667, 0.3333, 0.1114], ["Ga", 0.3333, 0.6667, 0.1114], ["Ga", 0.3333, 0.1667, 0.1114], ["Ga", 0.5, 0.5, 0.1114], ["Ga", 0.6667, 0.8333, 0.1114], ["Ga", 0.5, 0.0, 0.1114], ["Ga", 0.6667, 0.3333, 0.1114], ["Ga", 0.8333, 0.6667, 0.1114], ["Ga", 0.8333, 0.1667, 0.1114], ["N", 0.1667, 0.6667, 0.1251], ["N", 0.3333, 1.0, 0.1251], ["N", 0.1667, 0.1667, 0.1251], ["N", 0.3333, 0.5, 0.1251], ["N", 0.5, 0.8333, 0.1251], ["N", 0.5, 0.3333, 0.1251], ["N", 0.6667, 0.6667, 0.1251], ["N", 0.8333, 1.0, 0.1251], ["N", 0.6667, 0.1667, 0.1251], ["N", 0.8333, 0.5, 0.1251], ["N", 0.0, 0.8333, 0.1251], ["N", 1.0, 0.3333, 0.1251], ["Ga", 0.1667, 0.6667, 0.167], ["Ga", 0.3333, 1.0, 0.167], ["Ga", 0.1667, 0.1667, 0.167], ["Ga", 0.3333, 0.5, 0.167], ["Ga", 0.5, 0.8333, 0.167], ["Ga", 0.5, 0.3333, 0.167], ["Ga", 0.6667, 0.6667, 0.167], ["Ga", 0.8333, 1.0, 0.167], ["Ga", 0.6667, 0.1667, 0.167], ["Ga", 0.8333, 0.5, 0.167], ["Ga", 0.0, 0.8333, 0.167], ["Ga", 1.0, 0.3333, 0.167], ["N", 0.0, 0.5, 0.1808], ["N", 0.1667, 0.8333, 0.1808], ["N", 0.0, 0.0, 0.1808], ["N", 0.1667, 0.3333, 0.1808], ["N", 0.3333, 0.6667, 0.1808], ["N", 0.3333, 0.1667, 0.1808], ["N", 0.5, 0.5, 0.1808], ["N", 0.6667, 0.8333, 0.1808], ["N", 0.5, 0.0, 0.1808], ["N", 0.6667, 0.3333, 0.1808], ["N", 0.8333, 0.6667, 0.1808], ["N", 0.8333, 0.1667, 0.1808], ["Ga", 0.0, 0.5, 0.2227], ["Ga", 0.1667, 0.8333, 0.2227], ["Ga", 0.0, 0.0, 0.2227], ["Ga", 0.1667, 0.3333, 0.2227], ["Ga", 0.3333, 0.6667, 0.2227], ["Ga", 0.3333, 0.1667, 0.2227], ["Ga", 0.5, 0.5, 0.2227], ["Ga", 0.6667, 0.8333, 0.2227], ["Ga", 0.5, 0.0, 0.2227], ["Ga", 0.6667, 0.3333, 0.2227], ["Ga", 0.8333, 0.6667, 0.2227], ["Ga", 0.8333, 0.1667, 0.2227], ["N", 0.1667, 0.6667, 0.2364], ["N", 0.3333, 1.0, 0.2364], ["N", 0.1667, 0.1667, 0.2364], ["N", 0.3333, 0.5, 0.2364], ["N", 0.5, 0.8333, 0.2364], ["N", 0.5, 0.3333, 0.2364], ["N", 0.6667, 0.6667, 0.2364], ["N", 0.8333, 1.0, 0.2364], ["N", 0.6667, 0.1667, 0.2364], ["N", 0.8333, 0.5, 0.2364], ["N", 0.0, 0.8333, 0.2364], ["N", 1.0, 0.3333, 0.2364], ["H", 0.3333, 1.0, 0.2583], ["H", 0.1667, 0.1667, 0.2583], ["H", 0.3333, 0.5, 0.2583], ["H", 0.5, 0.8333, 0.2583], ["H", 0.6667, 0.6667, 0.2583], ["H", 0.6667, 0.1667, 0.2583], ["H", 0.8333, 0.5, 0.2583], ["H", 0.0, 0.8333, 0.2583], ["H", 1.0, 0.3333, 0.2583], ["O", 0.9915, 0.1946, 0.7003], ["O", 0.9846, 0.5154, 0.9605], ["Nb", 0.6577, 0.9868, 0.6586], ["Nb", 0.5053, 0.933, 0.8293], ["Nb", 0.7187, 0.2088, 0.7829], ["O", 0.1956, 0.4084, 0.8327], ["O", 0.6905, 0.3361, 0.9607], ["O", 0.7705, 0.629, 0.6809], ["O", 0.3771, 0.1679, 0.6367], ["O", 0.0109, 0.3077, 0.9083], ["O", 0.575, 0.3437, 0.8534], ["O", 0.7521, 0.3934, 0.8004], ["O", 0.6008, 0.9643, 0.6973], ["O", 0.3026, 0.1426, 0.9625], ["O", 0.1389, 0.1383, 0.9145], ["Nb", 0.5142, 0.6811, 0.7879], ["O", 0.5179, 0.9987, 0.6399], ["N", 0.2451, 0.6837, 0.6981], ["Nb", 0.4993, 0.5041, 0.9215], ["O", 0.0837, 0.4926, 0.7945], ["O", 0.9449, 0.9081, 0.638], ["O", 0.4675, 0.0437, 0.86], ["O", 0.8261, 0.6342, 0.8508], ["Nb", 0.1965, 0.0263, 0.9338], ["Nb", 0.0609, 0.0652, 0.7097], ["O", 0.8947, 0.6469, 0.6376], ["O", 0.1203, 0.9067, 0.6995], ["N", 0.0025, 0.0864, 0.7968], ["N", 0.1665, 0.3629, 0.6467], ["Nb", 0.8132, 0.9988, 0.8154], ["Hf", 0.1513, 0.6663, 0.6585], ["O", 0.345, 0.5157, 0.7696], ["O", 0.8716, 0.4995, 0.9121], ["Hf", 0.1646, 0.3836, 0.877], ["O", 0.1505, 0.3098, 0.9618], ["N", 0.6949, 0.8605, 0.7916], ["Nb", 0.5051, 0.2613, 0.7217], ["N", 0.4151, 0.728, 0.814], ["Nb", 0.2899, 0.8847, 0.8804], ["O", 0.8576, 0.6651, 0.7965], ["Nb", 0.8114, 0.4777, 0.6698], ["N", 0.8555, 0.1968, 0.9577], ["Nb", 0.3046, 0.3707, 0.7423], ["N", 0.5541, 0.0574, 0.7996], ["O", 0.1749, 0.8452, 0.9597], ["O", 0.5076, 0.7536, 0.747], ["Nb", 0.0034, 0.9919, 0.8767], ["O", 0.412, 0.1014, 0.6948], ["Nb", 0.2814, 0.0451, 0.6652], ["O", 0.3434, 0.8821, 0.734], ["Nb", 0.0067, 0.191, 0.9386], ["O", 0.4199, 0.8475, 0.9006], ["O", 0.4911, 0.4161, 0.7376], ["Nb", 0.9168, 0.2889, 0.7298], ["O", 0.4708, 0.4913, 0.6423], ["O", 0.4848, 0.4984, 0.9604], ["O", 0.6682, 0.6767, 0.9138], ["O", 0.004, 0.6579, 0.6869], ["Hf", 0.2047, 0.6074, 0.8293], ["O", 0.9977, 0.8552, 0.9171], ["O", 0.2492, 0.2625, 0.7827], ["O", 0.8916, 0.9104, 0.6922], ["Nb", 0.1262, 0.0579, 0.7755], ["Nb", 0.9821, 0.302, 0.6632], ["O", 0.8649, 0.9837, 0.9079], ["Hf", 0.093, 0.3074, 0.796], ["O", 0.2937, 0.8177, 0.8434], ["N", 0.9854, 0.472, 0.6443], ["O", 0.9879, 0.008, 0.96], ["O", 0.0861, 0.3235, 0.7503], ["Nb", 0.3544, 0.517, 0.6661], ["N", 0.3323, 0.6798, 0.9582], ["Nb", 0.449, 0.7993, 0.715], ["O", 0.5709, 0.2162, 0.7517], ["Nb", 0.9702, 0.7832, 0.8287], ["O", 0.9941, 0.965, 0.7453], ["O", 0.6564, 0.3662, 0.6986], ["N", 0.8938, 0.9067, 0.8439], ["O", 0.054, 0.6612, 0.8214], ["O", 0.1659, 0.1189, 0.6728], ["Hf", 0.5316, 0.2146, 0.8855], ["O", 0.8539, 0.6999, 0.9593], ["O", 0.1572, 0.5524, 0.8699], ["O", 0.1083, 0.8948, 0.864], ["Hf", 0.6814, 0.4936, 0.8254], ["O", 0.3433, 0.4657, 0.899], ["Nb", 0.1593, 0.7724, 0.7207], ["O", 0.5635, 0.5616, 0.8077], ["O", 0.6941, 0.3659, 0.641], ["O", 0.0772, 0.171, 0.8636], ["N", 0.8612, 0.2052, 0.8041], ["O", 0.5252, 0.3608, 0.9124], ["Nb", 0.35, 0.8292, 0.9399], ["O", 0.1165, 0.9212, 0.8012], ["O", 0.3145, 0.6473, 0.641], ["N", 0.1853, 0.8592, 0.6444], ["Nb", 0.8118, 0.8331, 0.9349], ["O", 0.8787, 0.3995, 0.7559], ["N", 0.8285, 0.1482, 0.6429], ["Nb", 0.8122, 0.3329, 0.9348], ["O", 0.7638, 0.1374, 0.7455], ["O", 0.1703, 0.7551, 0.9102], ["Hf", 0.9935, 0.6665, 0.934], ["O", 0.2931, 0.4221, 0.7024], ["O", 0.4764, 0.6852, 0.687], ["Nb", 0.9367, 0.7951, 0.6696], ["O", 0.6534, 0.8401, 0.64], ["N", 0.2412, 0.1683, 0.7326], ["O", 0.6899, 0.2198, 0.9059], ["N", 0.0531, 0.681, 0.7534], ["O", 0.6986, 0.8458, 0.9618], ["N", 0.3319, 0.0523, 0.9054], ["Nb", 0.9554, 0.5616, 0.7831], ["O", 0.4771, 0.9835, 0.9615], ["O", 0.6784, 0.983, 0.8458], ["N", 0.8982, 0.3678, 0.6938]]}, "definitions": "The barrier for holes is the channel's valence edge less the insulator's, and that for electrons is the insulator's conduction edge less the channel's. By our own rule, the glass's valence edge passes over one filled level for every 20 anions, which in oxides usually puts it 0.2 to 0.7 eV under the highest, and with nitrogen can put it further. Its conduction edge passes over up to as many empty levels that are spread over fewer than ten atoms.", "run_times": ["r²SCAN and HSE06 on the channel's crystal (4 atoms): 11 s on 16 vCPUs (Intel Xeon).", "melt, quench and vibrations of the glass with PET-MAD, 6 runs (99 atoms): 1,753 to 5,155 s each on 4 vCPUs (AMD EPYC).", "r²SCAN relaxation of the glass in the DFT code, 6 runs (99 atoms): 224 to 761 s each on 16 vCPUs (AMD EPYC).", "levels of the glass in the DFT code, once with HSE06 and twice with dielectric-dependent PBE0, 6 runs (99 atoms): 267 to 643 s each on 16 vCPUs (AMD EPYC, Intel Xeon).", "melt and quench of the insulator on the channel with PET-MAD, 10 runs (284 atoms): 908 to 1,603 s each on 16 vCPUs (AMD EPYC).", "r²SCAN relaxation of the stack in the DFT code, 10 runs (374 atoms): 528 to 2,348 s each on 16 vCPUs (Intel Xeon)."]}